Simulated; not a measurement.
{"subject": "Diffusion of one Mg adatom at a B step (with a triangular microfacet) of Zn(0001)", "series": ["Adatoms at a B step (with a triangular microfacet) of Zn(0001), in which the adatom changes", "Mg adatoms at a B step (with a triangular microfacet) of metals' close-packed faces, in which the substrate's metal changes"], "substrate": "The cell has Zn₁₀₈ and one adatom, in 7.78 × 18.63 Å at 90°, and is 25.9 Å high. It was cut from the hcp crystal (a = 2.594 Å in r²SCAN+rVV10, and r²SCAN+rVV10's c/a of 1.881), with close-packed rows along x, and its lowest 54 atoms are held. The slab is the vicinal (1 0 -1 8) face, whose straight steps have no kinks and lie only four or five rows apart. The clean slab was relaxed in each semilocal method, also from one random shake, which found nothing lower by over 0.02 eV. No other reconstruction was tried, whatever the real face does.", "method": {"r²SCAN+rVV10": "Plane-wave PAW in the DFT code, with a cutoff of 450 eV (the middle of a smooth one), 4 × 2 k-points shifted off Γ, Gaussian smearing of 0.15 eV extrapolated to zero, and a dipole correction. Spin is collinear, with a free moment. Each site and saddle is converged to 0.03 eV/Å on DFT's own forces, and each saddle's DFT curvature along its path is negative or nearly zero, unless a doubt says otherwise. Forces had an SCF tolerance of 1e-6 eV an atom, which is looser than the default. Each energy had the default, and the program's search for lower electronic states.", "PBEsol": "Converged in the same way at its own lattice constant (+0.1%), with a cutoff of 420 eV. r²SCAN+rVV10's points didn't give its barriers, so it had a search of its own, from those paths.", "RPBE": "Converged in the same way at its own lattice constant (+3.2%), with a cutoff of 420 eV. r²SCAN+rVV10's points didn't give its barriers, so it had a search of its own, from those paths.", "search": "The learned potential PET-MAD-S v1.6.0 and then PET-OMAD-S v1.0.0, corrected to this case's 106 r²SCAN+rVV10 points, proposed the structures. From 18 unlike places it found 7 sites and traced 8 paths between sites, and 4 exchanges with one surface atom, of which DFT followed the lowest if it came within about 0.6 eV of the hops. Every energy here is DFT's, but which sites a saddle joins, and the stability of each point in other directions, rest on that corrected potential.", "left_out": "The energies have no zero-point or thermal part, and no spin–orbit coupling. The cell is neutral, and the surface has no defects but those named."}, "known_errors": ["Against 5 measured barriers along steps, r²SCAN+rVV10's median error is 35% (0.27 eV), and against 10 measured Ehrlich–Schwoebel barriers it is 0.15 eV (120% of their mean size), with 0.68 eV the worst. PBEsol's are 39% and 136%, and RPBE's 30% and 98%. Always guessing the median measured value would err by 18% and 0.05 eV (44%), so both miss our marks. It was noticed afterwards that one measured descent probably counts from a trap at the step's brink. Counted so, r²SCAN+rVV10's median error falls to 0.10 eV (85%), which still misses. Real steps have kinks, at which descent can be easier. On flat faces, mostly of metals, r²SCAN+rVV10's barriers have a median error of 26% against 87 measurements, which misses our mark of 20%.", "Against 26 measured adsorption energies of metal atoms, nearly all on metals, r²SCAN+rVV10's median error is 26% (0.53 eV; always guessing the measured median gives 15%), and it binds too strongly in 21. That misses our mark of 10%.", "A harder search from other starts, begun on another potential, was made for 7 random cases of this sort (1 slower one had not ended, and may do worse). It changed none of 27 barriers by over 0.03 eV, and 1 more had a value in only one of the searches. Rearranged structures are only met by chance, and it met one over 0.1 eV below the usual search's lowest in none of those cases.", "In 4 random cases at steps, one more layer with a finer k-mesh and more vacuum changed barriers by a mean of 0.02 eV (4% of their mean size) and at most 0.05 eV, and adsorption energies by a mean of 0.01 eV (1% or less of their mean size) and at most 0.01 eV. It changed one case's Ehrlich–Schwoebel barriers by more, from +0.09 to -0.06 eV by a hop, and from -0.07 to -0.16 by exchange. Wider terraces weren't tried. "], "meanings": "An adsorption energy is from the clean slab and the free atom, and is negative where the atom binds. The terrace's hop runs along the step, between the first and second rows behind the edge's own. A barrier for descending counts from the lowest site at the brink, or from the terrace's if the brink has none. An Ehrlich–Schwoebel barrier is the descent's saddle less that of the terrace's hop. In an exchange the adatom takes the place of an atom of the edge, and pushes it out to the step's foot. Exchange on the terrace and along the foot isn't covered, though on some (100) faces it is the terrace's easier move.", "energies_eV": {"barrier for hopping on the terrace": {"r²SCAN+rVV10": 0.015}, "barrier for hopping along the step's foot": {"r²SCAN+rVV10": 0.172, "PBEsol": 0.166, "RPBE": 0.173}, "barrier for descending by a hop": {"r²SCAN+rVV10": 0.08, "PBEsol": 0.068, "RPBE": 0.048}, "Ehrlich–Schwoebel barrier, by a hop": {"r²SCAN+rVV10": -0.026}, "barrier for descending by exchange": {"r²SCAN+rVV10": 0.031, "PBEsol": 0.009, "RPBE": 0.028}, "Ehrlich–Schwoebel barrier, by exchange": {"r²SCAN+rVV10": -0.074}, "energy at the step's foot, from the terrace": {"r²SCAN+rVV10": -0.883}, "adsorption energy at the step's foot": {"r²SCAN+rVV10": -1.75, "PBEsol": -1.643, "RPBE": -1.071}}, "not_found": ["PBEsol has no barrier for hopping on the terrace, as its search found no stable site or no path for that.", "RPBE has no barrier for hopping on the terrace, as its search found no stable site or no path for that."], "agreement_between_methods": ["The barrier for hopping along the step's foot spans 0.007 eV among these 3 methods, or 4% of their mean size.", "The adsorption energy at the step's foot spans 0.679 eV among these 3 methods, or 46% of their mean size.", "Of descent by a hop and descent by exchange, descent by exchange is lower in r²SCAN+rVV10 and PBEsol, while the two lie within 0.02 eV in RPBE.", "They agree on the sign of each energy that more than one of them gives."], "rates_per_second": {"about": "At 25, 100, 250 and 400 °C, for crossing one copy of that saddle from the site that its barrier counts from, by transition-state theory with no tunnelling or recrossing. Every method takes r²SCAN+rVV10's prefactors, which treat the adatom alone, on a held slab, as a quantum harmonic oscillator. The prefactors haven't been checked against measurements, and an error of 0.1 eV in a barrier changes a rate 49-fold at 25 °C and 5.6-fold at 400 °C.", "hopping on the terrace": {"prefactor": "1.6e12, 1.6e12, 1.6e12, 1.6e12 (from vibrations of 1.5, 2.3 and 5.7 THz at the site, and 2.1 and 5.7 THz across the saddle)", "note": "The barrier is under 3 kT from 25 °C in r²SCAN+rVV10. The motion is then no longer by separate hops, and the rate is only a scale.", "r²SCAN+rVV10": "9.1e11, 1.0e12, 1.2e12, 1.3e12"}, "hopping along the step's foot": {"prefactor": "3.2e12, 3.2e12, 3.2e12, 3.2e12 (from vibrations of 3.4, 5.8 and 6.5 THz at the site, and 5.8 and 7.0 THz across the saddle)", "note": "The barrier is under 3 kT from 400 °C in r²SCAN+rVV10, PBEsol and RPBE. The motion is then no longer by separate hops, and the rate is only a scale.", "r²SCAN+rVV10": "4.0e9, 1.5e10, 7.1e10, 1.7e11", "PBEsol": "5.1e9, 1.8e10, 8.1e10, 1.8e11", "RPBE": "3.8e9, 1.5e10, 6.9e10, 1.6e11", "fastest_over_slowest": "1.3, 1.2, 1.2, 1.1"}, "descending by a hop": {"prefactor": "2.1e12, 2.1e12, 2.1e12, 2.1e12 (from vibrations of 1.9, 2.7 and 6.0 THz at the site, and 2.7 and 5.7 THz across the saddle)", "note": "The barrier is under 3 kT from 25 °C in PBEsol and RPBE, and from 100 °C in r²SCAN+rVV10. The motion is then no longer by separate hops, and the rate is only a scale.", "r²SCAN+rVV10": "9.2e10, 1.7e11, 3.5e11, 5.2e11", "PBEsol": "1.5e11, 2.5e11, 4.5e11, 6.4e11", "RPBE": "3.2e11, 4.6e11, 7.1e11, 9.0e11", "fastest_over_slowest": "3.5, 2.7, 2, 1.7"}, "descending by exchange": {"prefactor": "1.6e12, 1.6e12, 1.6e12, 1.6e12 (assumed to be that for hopping on the terrace, so these rates may be tenfold off or more)", "note": "The barrier is under 3 kT from 25 °C in r²SCAN+rVV10, PBEsol and RPBE. The motion is then no longer by separate hops, and the rate is only a scale.", "r²SCAN+rVV10": "4.9e11, 6.2e11, 8.2e11, 9.5e11", "PBEsol": "1.1e12, 1.2e12, 1.3e12, 1.4e12", "RPBE": "5.5e11, 6.8e11, 8.7e11, 1.0e12", "fastest_over_slowest": "2.4, 2, 1.6, 1.5"}}, "sites_and_saddles_in_r²SCAN+rVV10": {"terrace site": {"nearest_neighbours_A": "1 Zn at 2.71, 1 Zn at 2.77, 1 Zn at 2.85", "distance_beyond_the_edge's_row_A": -2.96, "height_over_the_edge's_row_A": 2.32, "most_displaced_atom_of_the_slab": "Zn, by 0.20 Å", "adatom's_Bader_charge_e": 0.83, "adatom's_Hirshfeld_moment_muB": 0.53, "cell's_moment_muB": 0.64, "change_in_the_work_function_eV": -0.25, "atoms_around_the_adatom_A": "Mg 0.00 0.00 0.00; Zn 1.03 1.36 -2.10; Zn -0.32 -0.88 -2.60; Zn -1.62 1.30 -1.95; Zn 2.28 -0.88 -2.41; Zn -0.31 3.46 -1.39; Zn -2.91 -0.88 -2.44"}, "saddle on the terrace": {"energy_over_the_terrace_site_eV": 0.015, "nearest_neighbours_A": "1 Zn at 2.67, 1 Zn at 2.83, 1 Zn at 2.85", "distance_beyond_the_edge's_row_A": -3.27, "height_over_the_edge's_row_A": 2.32, "most_displaced_atom_of_the_slab": "Zn, by 0.24 Å", "adatom's_Bader_charge_e": 0.83, "adatom's_Hirshfeld_moment_muB": 0.53, "cell's_moment_muB": 0.64, "change_in_the_work_function_eV": -0.24, "adatom's_rough_share_of_the_motion_along_the_path": 0.87, "atoms_around_the_adatom_A": "Mg 0.00 0.00 0.00; Zn -0.04 1.70 -2.06; Zn 1.28 -0.57 -2.46; Zn -1.35 -0.57 -2.44; Zn 2.55 1.57 -1.78; Zn -2.63 1.57 -1.78; Zn -0.04 -2.71 -2.94"}, "site at the brink": {"energy_over_the_terrace_site_eV": -0.091, "nearest_neighbours_A": "1 Zn at 2.69, 1 Zn at 2.72, 1 Zn at 2.77", "distance_beyond_the_edge's_row_A": -0.88, "height_over_the_edge's_row_A": 2.18, "most_displaced_atom_of_the_slab": "Zn, by 0.24 Å", "adatom's_Bader_charge_e": 0.87, "adatom's_Hirshfeld_moment_muB": 0.56, "cell's_moment_muB": 0.81, "change_in_the_work_function_eV": -0.26, "atoms_around_the_adatom_A": "Mg 0.00 0.00 0.00; Zn -0.10 -0.78 -2.57; Zn 1.23 1.53 -1.89; Zn -1.40 1.50 -1.87; Zn 2.49 -0.74 -2.28; Zn -2.68 -0.75 -2.30"}, "saddle of the descent by a hop": {"energy_over_the_terrace_site_eV": -0.011, "nearest_neighbours_A": "2 Zn at 2.67", "distance_beyond_the_edge's_row_A": 0.4, "height_over_the_edge's_row_A": 2.18, "most_displaced_atom_of_the_slab": "Zn, by 0.11 Å", "adatom's_Bader_charge_e": 0.77, "adatom's_Hirshfeld_moment_muB": 0.51, "cell's_moment_muB": 0.63, "change_in_the_work_function_eV": -0.36, "adatom's_rough_share_of_the_motion_along_the_path": 0.98, "atoms_around_the_adatom_A": "Mg 0.00 0.00 0.00; Zn -1.35 0.24 -2.30; Zn 1.35 0.24 -2.30; Zn 0.00 -1.98 -2.72; Zn 2.60 -1.98 -2.68; Zn -2.60 -1.98 -2.68"}, "saddle of the descent by exchange": {"energy_over_the_terrace_site_eV": -0.059, "nearest_neighbours_A": "1 Zn at 2.58, 1 Zn at 2.74, 1 Zn at 2.79", "distance_beyond_the_edge's_row_A": -0.84, "height_over_the_edge's_row_A": 2.02, "most_displaced_atom_of_the_slab": "Zn, by 0.54 Å", "adatom's_Bader_charge_e": 0.97, "adatom's_Hirshfeld_moment_muB": 0.47, "cell's_moment_muB": 0.7, "change_in_the_work_function_eV": -0.28, "adatom's_rough_share_of_the_motion_along_the_path": 0.32, "atoms_around_the_adatom_A": "Mg 0.00 0.00 0.00; Zn -0.14 1.88 -1.76; Zn 1.20 -0.86 -2.31; Zn -1.42 -0.84 -2.25; Zn 2.41 1.34 -1.66; Zn -2.67 1.35 -1.67; Zn -0.12 -3.01 -2.73"}, "site at the step's foot": {"energy_over_the_terrace_site_eV": -0.883, "nearest_neighbours_A": "2 Zn at 2.71, 1 Zn at 2.74, 1 Zn at 2.75, 1 Zn at 2.78", "distance_beyond_the_edge's_row_A": 2.27, "height_over_the_edge's_row_A": -0.15, "most_displaced_atom_of_the_slab": "Zn, by 0.37 Å", "adatom's_Bader_charge_e": 1.32, "adatom's_Hirshfeld_moment_muB": 0.0, "change_in_the_work_function_eV": -0.25, "atoms_around_the_adatom_A": "Mg 0.00 0.00 0.00; Zn 1.29 -2.36 -0.30; Zn -1.30 -2.36 -0.30; Zn 1.32 1.36 -1.99; Zn -1.33 1.36 -1.98; Zn -0.01 -0.85 -2.64; Zn 2.57 -0.86 -2.04; Zn -2.58 -0.86 -2.05; Zn -0.01 3.39 -1.18"}, "saddle along the step's foot": {"energy_over_the_terrace_site_eV": -0.712, "nearest_neighbours_A": "1 Zn at 2.54, 1 Zn at 2.56, 2 Zn at 2.94", "distance_beyond_the_edge's_row_A": 2.37, "height_over_the_edge's_row_A": -0.14, "most_displaced_atom_of_the_slab": "Zn, by 0.37 Å", "adatom's_Bader_charge_e": 1.27, "adatom's_Hirshfeld_moment_muB": 0.0, "change_in_the_work_function_eV": -0.25, "adatom's_rough_share_of_the_motion_along_the_path": 0.86, "atoms_around_the_adatom_A": "Mg 0.00 0.00 0.00; Zn 0.00 -2.52 -0.34; Zn 0.00 1.34 -2.19; Zn 1.30 -0.95 -2.46; Zn -1.30 -0.95 -2.46; Zn 2.58 1.19 -1.84; Zn -2.59 1.19 -1.84; Zn 2.56 -2.29 -0.46; Zn -2.57 -2.29 -0.46; Zn 1.31 3.32 -1.25; Zn -1.31 3.32 -1.25"}}, "clean_surface": {"work_function_eV": {"r²SCAN+rVV10": 4.28, "PBEsol": 4.26, "RPBE": 3.95}}, "free_atom": {"moment_muB": {"r²SCAN+rVV10": 0.0, "PBEsol": 0.0, "RPBE": 0.0}}, "run_times": ["r²SCAN+rVV10 relaxation of a bulk metal in the DFT code (2 atoms): 10 s on 8 vCPUs (AMD EPYC).", "r²SCAN+rVV10 relaxation of a clean slab (108 atoms): 412 s on 16 vCPUs (AMD EPYC).", "search for sites and paths on the learned potential PET-MAD-S v1.6.0 (109 atoms): 505 s on 8 vCPUs (AMD EPYC).", "r²SCAN+rVV10 single points that steer the search in the DFT code, 11 runs (109 atoms): 12 to 35 s each on one H100.", "search for sites and paths on the learned potential PET-OMAD-S v1.0.0, corrected to the DFT points so far, 13 runs (109 atoms): 179 to 1,421 s each on 8 vCPUs (AMD EPYC, Intel Xeon).", "r²SCAN+rVV10 points that settle a minimum, and its search for lower states, in the DFT code, 6 runs (109 atoms): 32 to 107 s each on one H100.", "r²SCAN+rVV10 points that settle a saddle, and its search for lower states, in the DFT code, 10 runs (109 atoms): 36 to 169 s each on one H100.", "r²SCAN+rVV10 single point of a clean slab, with the search for lower states, in the DFT code (108 atoms): 334 s on 16 vCPUs (AMD EPYC).", "r²SCAN+rVV10 states of a free atom in the DFT code (1 atoms): 36 s on 8 vCPUs (AMD EPYC).", "r²SCAN+rVV10 single points for the adatom's vibrations in the DFT code, 6 runs (109 atoms): 24 to 53 s each on one H100.", "PBEsol relaxation of a bulk metal in the DFT code (2 atoms): 8 s on 8 vCPUs (AMD EPYC).", "PBEsol relaxation of a clean slab, 2 runs (108 atoms): 30 to 215 s each on 16 vCPUs (AMD EPYC).", "PBEsol single point of a clean slab, with the search for lower states, in the DFT code (108 atoms): 244 s on 16 vCPUs (AMD EPYC).", "PBEsol states of a free atom in the DFT code (1 atoms): 6 s on 8 vCPUs (AMD EPYC).", "PBEsol points that settle a saddle, and its search for lower states, in the DFT code, 4 runs (109 atoms): 44 to 105 s each on one H100.", "PBEsol points that settle a minimum, and its search for lower states, in the DFT code, 5 runs (109 atoms): 29 to 90 s each on one H100.", "PBEsol single points that steer the search in the DFT code, 4 runs (109 atoms): 11 to 21 s each on one H100.", "RPBE relaxation of a bulk metal in the DFT code (2 atoms): 8 s on 8 vCPUs (AMD EPYC).", "RPBE relaxation of a clean slab, 2 runs (108 atoms): 67 to 287 s each on 16 vCPUs (AMD EPYC).", "RPBE single point of a clean slab, with the search for lower states, in the DFT code (108 atoms): 259 s on 16 vCPUs (AMD EPYC).", "RPBE states of a free atom in the DFT code (1 atoms): 7 s on 8 vCPUs (AMD EPYC).", "RPBE points that settle a saddle, and its search for lower states, in the DFT code, 4 runs (109 atoms): 45 to 63 s each on one H100.", "RPBE points that settle a minimum, and its search for lower states, in the DFT code, 6 runs (109 atoms): 32 to 84 s each on one H100.", "RPBE single points that steer the search in the DFT code, 4 runs (109 atoms): 14 to 20 s each on one H100.", "search for sites and paths on the learned potential PET-OMat-S v1.0.0, corrected to the DFT points so far, 3 runs (109 atoms): 324 to 541 s each on 8 vCPUs (AMD EPYC, Intel Xeon)."]}